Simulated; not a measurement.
{"formula": "SrMnN2", "space_group": "Cmce", "property": "refractive index and optical absorption", "method": {"name": "r²SCAN by independent particles, moved to HSE06's gap, without excitons, local fields, phonons or spin–orbit coupling", "program": "dft", "known_error": "We have no test on magnets, and in our tests on 54 other crystals with direct gaps over 1.2 eV, it missed the refractive index measured below the gap by 3% on average."}, "notes": ["HSE06 can hold up moments and open a false gap in a compound that is really a metal, as many with one d electron or a mixed valence are.", "The onsets share the error of HSE06's gap. In our tests on 44 magnetic insulators of 3d metals, HSE06 missed the measured gap, mostly an edge of absorption, by 0.7 eV on average, and was usually too wide.", "Coordinates of k are in the reciprocal axes of the conventional cell.", "The remaining notes are on the crystal's structure and ground state.", "r²SCAN can choose the wrong magnetic order, or give one to a crystal that really has none."], "caution": "Some of these results are doubtful; see the notes after them.", "values": {"refractive_index_at_long_wavelengths": 3.52, "electronic_permittivity": 12.4, "refractive_index_at_589_nm": 3.28, "refractive_index_at_589_nm_by_polarisation": {"along a": 2.63, "along b": 2.96, "along c": 4.24}, "birefringence_at_long_wavelengths": 1.161, "birefringence_at_589_nm": 1.61, "abbe_number": null, "onset_of_direct_absorption_at_1_per_μm_eV": 1.18, "onset_above_band_gap_eV": 0.32, "onset_of_direct_absorption_at_10_per_μm_eV": 1.2, "direct_absorption_at_589_nm_per_μm": 26, "efficiency_of_an_ideal_solar_cell_0.5_μm_thick_by_direct_absorption_percent": 21.5}, "structure": {"cell": {"a": 5.468, "b": 11.468, "c": 7.307}, "sites": [["Sr", "8f", 0, 0.1702, 0.0738], ["Mn", "8f", 0, 0.0641, 0.6394], ["N", "8e", 0.25, 0.3595, 0.25], ["N", "8f", 0, 0.099, 0.4005]], "relaxed_in": "r²SCAN", "starting_structure": "a guess, made by putting other elements into a structure that a learned potential had relaxed, and scaling its cell"}, "ground_state": {"method": "r²SCAN", "program": "dft", "energy_above_hull_meV_per_atom": 36, "magnetic_order": "antiferromagnetic"}, "notes_on_the_results": {"notes": ["Every transition is moved up by 0.89 eV, which makes the least direct gap 1.18 eV, as in HSE06. The band gap in HSE06 is 0.86 eV, and without phonons nothing is absorbed between the two.", "The transition across r²SCAN's least direct gap, at a point near k = (0.43, 0, 0.5), is weak: its Kane energy 2|p|²/m is 0.22 eV, as a mean over polarisations (0.50 along a, 0.16 along b and 0.00 along c). No transition at that point up to 3.0 eV higher has a mean Kane energy of 1 eV. But absorption is strong just above that gap, so the transition across the least direct gap doesn't describe the edge.", "The polarisations' onsets lie close together: their spread, from where one reaches 1 per μm to where all do, is 0.01 eV.", "Up to 8 eV, the mean ε₂, smoothed by 0.1 eV, has peaks of 17 at 1.4 eV, 8.8 at 2.5 eV, 7.1 at 3.4 eV and 6.3 at 7.1 eV.", "Light of 589 nm lies above the direct gap, so the index there is the real part of a complex one, which we haven't tested and which can change fast with the wavelength. The mean index rises by 0.2551 from 656 to 486 nm, for an Abbe number of 8.9, which doesn't count, since the crystal absorbs at or near those wavelengths.", "Sunlight (AM1.5G) offers 52.1 mA/cm² above the band gap of 0.86 eV, of which a film 500 nm thick on a mirror, with no reflection at its front, absorbs 40.8 by direct transitions. With only the radiative loss of a perfect absorber with that gap, a film's efficiency would be 21.5%. That is as uncertain as the absorption near the edge.", "The shift exceeds the gap that it corrects, so the strength of the absorption near the edge is uncertain. Where that absorption is strong, the index is uncertain too, even at long wavelengths. In a magnet one shift for all transitions is crude, and those within an ion's own shell, which colour many such crystals, are missing.", "The remaining notes are on the crystal's structure and ground state.", "The crystal's relaxation moved far from the starting structure.", "Calculated moments can open a gap as narrow as this crystal's in one that is really a metal, as r²SCAN's do in TaSe₂, though a real gap may also be wider."]}, "run_times": {"this_property": ["HSE06 single point with band energies, 2 runs (16 atoms, 36 k-points, bands at 7 k-points, spin-polarised): 58 to 64 s each on 16 vCPUs (AMD EPYC).", "PBEsol+U single point, 4 runs (16 atoms, 18 k-points, spin-polarised): 10 to 16 s each on 4 vCPUs (AMD EPYC), summing to 53 s.", "PBEsol+U search for the lowest filling of the orbitals (16 atoms, 18 k-points, spin-polarised, light settings): 16 s on 4 vCPUs (AMD EPYC).", "r²SCAN single point with independent-particle optics (16 atoms, 192 k-points, 96-point k-mesh for the optics, 159 bands, k·p interpolation between the k-points, spin-polarised): 54 s on 16 vCPUs (AMD EPYC).", "r²SCAN single point with independent-particle optics (16 atoms, 192 k-points, 1 k-point for the optics, 59 empty bands, spin-polarised): 52 s on 16 vCPUs (AMD EPYC).", "Together these used 65 vCPU-minutes."]}}